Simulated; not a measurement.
{"formula": "Sr2MnTeO6", "space_group": "I4/m", "property": "relaxed structure and formation energy", "method": {"name": "r²SCAN+U (U = 1.7 eV on Mn)", "program": "dft", "known_error": "On oxides and halides with a U in our tests, it missed measured formation enthalpies by 0.03 eV per atom and volumes by 1% on average. Its competing phases and elements may have used any of our builds. Put on one zero, their energies agreed within 0.13 meV per atom in nine of ten, but about one magnetic run in fifty ended in another state."}, "notes": ["The values with spin–orbit coupling rest on a further run, with no atom moved and the spins started along c. All the others leave it out.", "The hull is built from a list of measured and predicted phases of these elements, in the same method. Most of those were relaxed by a learned potential and then loosely by DFT, which in a few left the potential's cell as it was.", "The energies of the metals with a U, and of O₂, F₂ and Cl₂, each have a shift that is fitted to measured formation enthalpies.", "A label such as O1 counts that element's sites, in the structure's order.", "The formation energy is relative to fcc Sr (ferromagnetic in r²SCAN, unlike the real metal; the moments lower that metal by about 8 meV per Sr atom), Mn's fitted energy, trigonal Te and O₂'s fitted energy.", "Its gap is called direct or indirect in the zone of the magnetic cell, which is twice as large as the crystal's primitive cell and folds its bands.", "In our tests on oxides of divalent Mn or Ni, the gap in r²SCAN with a U was mostly too narrow, by up to 1.8 eV.", "r²SCAN+U can choose the wrong magnetic order, or give one to a crystal that really has none."], "caution": "Some of these results are doubtful; see the notes after them.", "values": {"formation_energy_eV_per_atom": -2.416, "energy_above_hull_meV_per_atom": 0, "band_gap_eV": 1.69, "gap_is_direct": true, "least_direct_gap_eV": 1.69, "density_g_per_cm3": 5.79, "volume_Å3_per_atom": 13.01, "magnetic_order": "antiferromagnetic", "kind_of_order_is_decided_in_this_method": true, "net_moment_μB_per_formula_unit": 0.0, "formation_energy_with_spin_orbit_eV_per_atom": -2.409, "band_gap_with_spin_orbit_eV": 1.7, "dimensions_of_bonding": 3, "is_polar": false, "nearest_neighbours_Å": {"Te–O": 1.93, "Mn–O": 2.13, "Sr–O": 2.61}, "neighbours": {"Sr": "12 O (4 at 2.61, 4 at 2.83 and 4 at 3.12 Å) [distorted SrO₁₂ cuboctahedron]", "Mn": "6 O (4 at 2.13 and 2 at 2.14 Å) [MnO₆ octahedron]", "Te": "6 O at 1.93 Å [TeO₆ octahedron]", "O1": "1 Te at 1.93 Å, 1 Mn at 2.14 Å (Te–O–Mn 180°) and 4 Sr at 2.83 Å", "O2": "1 Te at 1.93 Å, 1 Mn at 2.13 Å (Te–O–Mn 159°) and 4 Sr (2 at 2.61 and 2 at 3.12 Å)"}, "shortest_distances_of_other_pairs_Å": {"Sr–Mn": 3.48, "Sr–Te": 3.48, "Sr–Sr": 4.0}, "lowest_mixture_of_other_formulas": [{"formula": "Sr3TeO6", "space_group": "P-1", "share_of_atoms": 0.5, "formation_energy_eV_per_atom": -2.647, "structure_is_from": "the Materials Project"}, {"formula": "Mn3O4", "space_group": "I4_1/amd", "share_of_atoms": 0.21, "formation_energy_eV_per_atom": -2.061}, {"formula": "SrTeO3", "space_group": "P2_1/c", "share_of_atoms": 0.2, "formation_energy_eV_per_atom": -2.195, "structure_is_from": "the Materials Project"}, {"formula": "SrMnTeO6", "space_group": "P312", "share_of_atoms": 0.09, "formation_energy_eV_per_atom": -2.058, "structure_is_from": "Alexandria"}], "energy_above_that_mixture_meV_per_atom": -36}, "structure": {"cell": {"a": 5.651, "c": 8.146}, "sites": [["Sr", "4d", 0, 0.5, 0.25], ["Mn", "2a", 0, 0, 0], ["Te", "2b", 0, 0, 0.5], ["O", "4e", 0, 0, 0.2627], ["O", "8h", 0.2168, 0.3093, 0]], "relaxed_in": "r²SCAN+U (U = 1.7 eV on Mn)", "before_relaxation": {"source": "a calculated one from the Open Quantum Materials Database", "space_group": "I4/m", "cell": {"a": 5.589, "c": 8.241}, "sites": [["Sr", "4d", 0, 0.5, 0.25], ["Mn", "2a", 0, 0, 0], ["Te", "2b", 0, 0, 0.5], ["O", "4e", 0, 0, 0.2634], ["O", "8h", 0.2093, 0.312, 0]]}}, "notes_on_the_results": {"notes": ["A learned potential took the relaxation's first steps, and DFT finished it. Its relaxation looked for no distortion of lower symmetry, except any that an order of spins or orbitals brings. A separate calculation of its harmonic phonons, in the same method, gave an imaginary mode. That may mean that the crystal would distort at 0 K, but in a metal or a magnet it can also be only an error of that calculation. These values are for the structure as given.", "Through its 12 O, Sr shares faces with 6 Sr, 4 Mn and 4 Te, and corners with 12 Sr. Through its 6 O, Mn shares faces with 8 Sr, and corners with 6 Te. Through its 6 O, Te shares faces with 8 Sr, and corners with 6 Mn.", "Another structure of this formula, one from the Materials Project in space group P2_1/c, lies 3 meV per atom below the crystal, which counts as a tie, and has nearly the same volume.", "Occupations of the d shells' natural orbitals, out of 1 for each spin, with U = 1.7 eV on Mn: Mn, majority 1.00 × 3, 0.97 × 2 and minority 0.09 × 2, 0.04 × 3."]}, "run_times": {"relaxation_and_ground_state": ["The learned potential PET-OMat, first guess at the structure, which DFT may not use (10 atoms): 10 s on 4 vCPUs (AMD EPYC).", "r²SCAN+U single point, 6 runs (spin-polarised): from 7 s (10 atoms, 4×4×4 k-mesh, light settings) to 15 s (10 atoms, 300 k-points) on 4 vCPUs (AMD EPYC), summing to 59 s.", "r²SCAN+U single point, 2 runs (20 atoms, spin-polarised): 6 s (32 k-points, light settings) and 10 s (150 k-points) on 16 vCPUs (AMD EPYC).", "r²SCAN+U relaxation (10 atoms, 4×4×4 k-mesh, spin-polarised, 5 steps): 11 s on 4 vCPUs (AMD EPYC).", "r²SCAN+U relaxation (20 atoms, 36 k-points, spin-polarised, 5 steps): 8 s on 16 vCPUs (AMD EPYC).", "r²SCAN+U single point with band energies, 2 runs (20 atoms, 150 k-points, spin-polarised): 9 s (bands at 12 k-points) and 18 s (bands at 51 k-points) on 16 vCPUs (AMD EPYC).", "r²SCAN+U single point with band energies (20 atoms, 36 k-points, bands at 12 k-points, spin-polarised): 17 s on 4 vCPUs (AMD EPYC).", "r²SCAN+U+SOC single point with band energies (20 atoms, 36 k-points, bands at 12 k-points): 65 s on 16 vCPUs (Intel Xeon).", "Together these used 37 vCPU-minutes."]}}